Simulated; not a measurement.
{"formula": "ScRuSn4", "space_group": "I4/mcm", "property": "relaxed structure and formation energy", "method": {"name": "r²SCAN", "program": "dft", "known_error": "On alloys and other crystals with few anions or none in our tests, it missed measured formation enthalpies by 0.05 eV per atom and volumes by 1.5% on average. Its competing phases and elements may have used any of our builds. Put on one zero, their energies agreed within 0.13 meV per atom in nine of ten, but about one magnetic run in fifty ended in another state."}, "notes": ["A learned potential took the relaxation's first steps, and DFT finished it. No distortion of lower symmetry was looked for, except any that an order of spins or orbitals brings, so the crystal may be unstable against one.", "The values with spin–orbit coupling rest on a further run, with no atom moved. All the others leave it out.", "The hull is built from a list of measured and predicted phases of these elements, in the same method. Most of those were relaxed by a learned potential and then loosely by DFT, which in a few left the potential's cell as it was.", "In our tests the cohesive energies of 22 transition metals missed by 0.4 eV per atom on average, and a compound carries its elements' errors in proportion.", "The states at the Fermi level are averaged over about 0.1 eV.", "The formation energy is relative to hcp Sc (ferromagnetic in r²SCAN, unlike the real metal; the moments lower that metal by about 40 meV per Sc atom), hcp Ru and grey Sn.", "Our list of phases has no other structure of this formula, so none was compared.", "r²SCAN puts grey tin, the reference for Sn, about 0.1 eV per atom too far below white tin, the metal (against the real difference in Mehl et al., arXiv:2010.07168). So a metal's formation energy can be about 0.1 eV too high for each Sn atom, as our fit to measured intermetallics also finds, with a wide scatter. That changes its energy above the hull only where elemental Sn is a competing phase."], "values": {"formation_energy_eV_per_atom": -0.296, "energy_above_hull_meV_per_atom": 33, "cohesive_energy_eV_per_atom": 4.19, "band_gap_eV": 0.0, "states_at_fermi_level_per_eV_per_atom": 0.47, "unenhanced_sommerfeld_coefficient_mJ_per_K2_per_mol_of_atoms": 1.11, "density_g_per_cm3": 7.74, "volume_Å3_per_atom": 22.21, "magnetic_order": "none", "formation_energy_with_spin_orbit_eV_per_atom": -0.293, "band_gap_with_spin_orbit_eV": 0.0, "states_at_fermi_level_with_spin_orbit_per_eV_per_atom": 0.47, "dimensions_of_bonding": 3, "is_polar": false, "nearest_neighbours_Å": {"Ru–Sn": 2.82, "Sc–Ru": 2.99}, "neighbours": {"Sc": "2 Ru at 2.99 Å and 8 Sn at 3.05 Å", "Ru": "8 Sn at 2.82 Å and 2 Sc at 2.99 Å", "Sn": "2 Ru at 2.82 Å, 5 Sn at 2.96 to 3.44 Å and 2 Sc at 3.05 Å"}, "lowest_mixture_of_other_formulas": [{"formula": "Ru3Sn7", "space_group": "Im-3m", "share_of_atoms": 0.5, "formation_energy_eV_per_atom": -0.166, "structure_is_from": "the Materials Project"}, {"formula": "ScSn2", "space_group": "I4_1/amd", "share_of_atoms": 0.45, "formation_energy_eV_per_atom": -0.473, "structure_is_from": "the Materials Project"}, {"formula": "ScRuSn", "space_group": "I4/mmm", "share_of_atoms": 0.05, "formation_energy_eV_per_atom": -0.657, "structure_is_from": "OQMD"}], "energy_above_that_mixture_meV_per_atom": 33}, "structure": {"cell": {"a": 6.674, "c": 11.968}, "sites": [["Sc", "4c", 0, 0, 0], ["Ru", "4a", 0, 0, 0.25], ["Sn", "16l", 0.1568, 0.6568, 0.1436]], "relaxed_in": "r²SCAN", "before_relaxation": {"source": "a calculated one from the Alexandria database", "space_group": "I4/mcm", "cell": {"a": 6.732, "c": 11.908}, "sites": [["Sc", "4c", 0, 0, 0], ["Ru", "4a", 0, 0, 0.25], ["Sn", "16l", 0.1566, 0.6566, 0.1418]]}}, "notes_on_the_results": {"notes": ["No lower state came from starting with parallel or opposed spins. The first, coarse run had moments, which died in the relaxation."]}, "run_times": {"relaxation_and_ground_state": ["The learned potential PET-MAD, first guess at the structure, which DFT may not use (12 atoms): 10 s on 4 vCPUs (AMD EPYC).", "r²SCAN single point, 8 runs (12 atoms): from 7 s (128 k-points, light settings) to 25 s (147 k-points, spin-polarised, light settings) on 4 vCPUs (AMD EPYC), summing to 2.0 min.", "r²SCAN single point, 4 runs (24 atoms, 64 k-points, spin-polarised, light settings): 18 to 26 s each on 16 vCPUs (AMD EPYC), summing to 84 s.", "r²SCAN relaxation, 3 runs (12 atoms): from 9 s to 16 s (both of those: 144 k-points, spin-polarised, 6 steps) on 16 vCPUs (AMD EPYC), summing to 38 s.", "r²SCAN single point with band energies (12 atoms, 200 k-points, bands at 90 k-points): 10 s on 16 vCPUs (AMD EPYC).", "r²SCAN single point with density of states (12 atoms, 75 k-points, 600-point k-mesh for the density of states): 15 s on 4 vCPUs (AMD EPYC).", "r²SCAN+SOC single point with density of states (12 atoms, 75 k-points, 600-point k-mesh for the density of states): 22 s on 16 vCPUs (AMD EPYC).", "Together these used 51 vCPU-minutes."]}}